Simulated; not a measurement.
{"formula": "C4H11N9O8", "space_group": "P-1", "property": "electric field gradients and quadrupole couplings", "method": {"name": "r²SCAN+rVV10", "program": "dft", "known_error": "In our tests on 74 crystals, 83 quadrupole couplings of various elements lay typically 10% from the measured ones, and within 25% four times in five, though small ones can be far off."}, "notes": ["The gradients are for atoms at rest. Vzz is the tensor's principal value of largest size. A coupling is the size of eQVzz/h, for the isotope's tabulated quadrupole moment Q (Stone, IAEA, INDC(NDS)-0833, 2021). A site's number counts its element's sites in the structure's order.", "Our tests had no ²H, and no ¹⁴N in a molecule. Where water or a CH₃, NH₃ or NH₄ group turns, a measured coupling is an average, and can be far smaller.", "The remaining notes are on the crystal's structure and ground state.", "In a crystal of molecules, the gap in r²SCAN+rVV10 was typically 35 to 45% narrower than by G₀W₀ in our tests."], "caution": "Some of these results are doubtful; see the notes after them.", "structure": {"cell": {"a": 6.146, "b": 8.436, "c": 12.527, "alpha": 109.05, "beta": 103.93, "gamma": 94.28}, "sites": [["C", "2i", 0.2232, 0.3616, 0.3065], ["C", "2i", 0.2426, 0.3109, 0.4582], ["C", "2i", 0.2574, 0.23, 0.5437], ["C", "2i", 0.2727, 0.031, 0.6172], ["H", "2i", 0.1753, 0.9579, 0.1174], ["H", "2i", 0.1194, 0.2698, 0.9229], ["H", "2i", 0.2186, 0.8197, 0.2428], ["H", "2i", 0.219, 0.7068, 0.3232], ["H", "2i", 0.229, 0.783, 0.0443], ["H", "2i", 0.2491, 0.9656, 0.433], ["H", "2i", 0.2551, 0.5733, 0.5627], ["H", "2i", 0.2801, 0.2148, 0.7888], ["H", "2i", 0.2832, 0.5353, 0.9165], ["H", "2i", 0.3182, 0.6724, 0.8584], ["H", "2i", 0.3864, 0.32, 0.9769], ["O", "2i", 0.1615, 0.8387, 0.1079], ["O", "2i", 0.2109, 0.1986, 0.1187], ["O", "2i", 0.2032, 0.4687, 0.1602], ["O", "2i", 0.243, 0.822, 0.3239], ["O", "2i", 0.2576, 0.3248, 0.9144], ["O", "2i", 0.2863, 0.6942, 0.7097], ["O", "2i", 0.3079, 0.963, 0.8104], ["O", "2i", 0.3342, 0.6566, 0.9334], ["N", "2i", 0.2112, 0.3414, 0.1862], ["N", "2i", 0.2299, 0.2319, 0.3457], ["N", "2i", 0.2304, 0.5137, 0.384], ["N", "2i", 0.242, 0.4791, 0.4817], ["N", "2i", 0.2581, 0.0609, 0.5165], ["N", "2i", 0.2736, 0.8706, 0.6153], ["N", "2i", 0.2693, 0.3071, 0.6549], ["N", "2i", 0.2789, 0.1817, 0.6998], ["N", "2i", 0.2909, 0.8485, 0.7166]], "relaxed_in": "r²SCAN+rVV10", "starting_structure": "a measured one from the Crystallography Open Database"}, "values": {"sites": {"C1": {"Vzz_1e21_V_per_m2": 1.19, "asymmetry": 0.25}, "C2": {"Vzz_1e21_V_per_m2": -1.62, "asymmetry": 0.14}, "C3": {"Vzz_1e21_V_per_m2": -1.37, "asymmetry": 0.28}, "C4": {"Vzz_1e21_V_per_m2": -0.99, "asymmetry": 0.85}, "H1": {"Vzz_1e21_V_per_m2": 4.05, "asymmetry": 0.11, "isotope": "2H", "quadrupole_coupling_size_MHz": 0.28, "highest_NQR_line_MHz": 0.218}, "H2": {"Vzz_1e21_V_per_m2": 3.34, "asymmetry": 0.1, "isotope": "2H", "quadrupole_coupling_size_MHz": 0.231, "highest_NQR_line_MHz": 0.179}, "H3": {"Vzz_1e21_V_per_m2": 3.19, "asymmetry": 0.14, "isotope": "2H", "quadrupole_coupling_size_MHz": 0.221, "highest_NQR_line_MHz": 0.173}, "H4": {"Vzz_1e21_V_per_m2": 3.93, "asymmetry": 0.11, "isotope": "2H", "quadrupole_coupling_size_MHz": 0.272, "highest_NQR_line_MHz": 0.211}, "H5": {"Vzz_1e21_V_per_m2": 3.21, "asymmetry": 0.14, "isotope": "2H", "quadrupole_coupling_size_MHz": 0.222, "highest_NQR_line_MHz": 0.174}, "H6": {"Vzz_1e21_V_per_m2": 1.5, "asymmetry": 0.29, "isotope": "2H", "quadrupole_coupling_size_MHz": 0.103, "highest_NQR_line_MHz": 0.085}, "H7": {"Vzz_1e21_V_per_m2": 2.32, "asymmetry": 0.15, "isotope": "2H", "quadrupole_coupling_size_MHz": 0.16, "highest_NQR_line_MHz": 0.126}, "H8": {"Vzz_1e21_V_per_m2": 1.97, "asymmetry": 0.14, "isotope": "2H", "quadrupole_coupling_size_MHz": 0.136, "highest_NQR_line_MHz": 0.107}, "H9": {"Vzz_1e21_V_per_m2": 3.25, "asymmetry": 0.12, "isotope": "2H", "quadrupole_coupling_size_MHz": 0.224, "highest_NQR_line_MHz": 0.175}, "H10": {"Vzz_1e21_V_per_m2": 3.69, "asymmetry": 0.09, "isotope": "2H", "quadrupole_coupling_size_MHz": 0.255, "highest_NQR_line_MHz": 0.197}, "H11": {"Vzz_1e21_V_per_m2": 3.28, "asymmetry": 0.11, "isotope": "2H", "quadrupole_coupling_size_MHz": 0.227, "highest_NQR_line_MHz": 0.176}, "O1": {"Vzz_1e21_V_per_m2": -13.6, "asymmetry": 0.82, "isotope": "17O", "quadrupole_coupling_size_MHz": 8.39, "highest_NQR_line_MHz": 2.29}, "O2": {"Vzz_1e21_V_per_m2": -22.2, "asymmetry": 0.67, "isotope": "17O", "quadrupole_coupling_size_MHz": 13.8, "highest_NQR_line_MHz": 3.85}, "O3": {"Vzz_1e21_V_per_m2": -22.6, "asymmetry": 0.62, "isotope": "17O", "quadrupole_coupling_size_MHz": 14.0, "highest_NQR_line_MHz": 3.94}, "O4": {"Vzz_1e21_V_per_m2": -14.2, "asymmetry": 0.72, "isotope": "17O", "quadrupole_coupling_size_MHz": 8.81, "highest_NQR_line_MHz": 2.44}, "O5": {"Vzz_1e21_V_per_m2": -12.0, "asymmetry": 0.86, "isotope": "17O", "quadrupole_coupling_size_MHz": 7.43, "highest_NQR_line_MHz": 2.01}, "O6": {"Vzz_1e21_V_per_m2": 22.0, "asymmetry": 0.57, "isotope": "17O", "quadrupole_coupling_size_MHz": 13.6, "highest_NQR_line_MHz": 3.87}, "O7": {"Vzz_1e21_V_per_m2": -21.0, "asymmetry": 0.92, "isotope": "17O", "quadrupole_coupling_size_MHz": 13.0, "highest_NQR_line_MHz": 3.49}, "O8": {"Vzz_1e21_V_per_m2": -12.6, "asymmetry": 0.87, "isotope": "17O", "quadrupole_coupling_size_MHz": 7.8, "highest_NQR_line_MHz": 2.11}, "N1": {"Vzz_1e21_V_per_m2": -1.58, "asymmetry": 0.37, "Vzz_axis": "at 60° to its shortest bond (to O)", "isotope": "14N", "quadrupole_coupling_size_MHz": 0.782, "highest_NQR_line_MHz": 0.659}, "N2": {"Vzz_1e21_V_per_m2": -8.02, "asymmetry": 0.1, "Vzz_axis": "at 51° to its shortest bond (to C)", "isotope": "14N", "quadrupole_coupling_size_MHz": 3.97, "highest_NQR_line_MHz": 3.08}, "N3": {"Vzz_1e21_V_per_m2": -8.96, "asymmetry": 0.61, "Vzz_axis": "at 35° to its shortest bond (to C)", "isotope": "14N", "quadrupole_coupling_size_MHz": 4.43, "highest_NQR_line_MHz": 4.0}, "N4": {"Vzz_1e21_V_per_m2": 5.75, "asymmetry": 0.66, "Vzz_axis": "at 75° to the line to its nearest atom, an H", "isotope": "14N", "quadrupole_coupling_size_MHz": 2.84, "highest_NQR_line_MHz": 2.6}, "N5": {"Vzz_1e21_V_per_m2": 4.36, "asymmetry": 0.77, "Vzz_axis": "at 90° to the line to its nearest atom, an H", "isotope": "14N", "quadrupole_coupling_size_MHz": 2.16, "highest_NQR_line_MHz": 2.03}, "N6": {"Vzz_1e21_V_per_m2": 9.74, "asymmetry": 0.25, "Vzz_axis": "at 22° to its shortest bond (to N)", "isotope": "14N", "quadrupole_coupling_size_MHz": 4.81, "highest_NQR_line_MHz": 3.91}, "N7": {"Vzz_1e21_V_per_m2": -9.07, "asymmetry": 0.62, "Vzz_axis": "at 37° to its shortest bond (to C)", "isotope": "14N", "quadrupole_coupling_size_MHz": 4.48, "highest_NQR_line_MHz": 4.05}, "N8": {"Vzz_1e21_V_per_m2": 6.66, "asymmetry": 0.51, "Vzz_axis": "along b", "isotope": "14N", "quadrupole_coupling_size_MHz": 3.29, "highest_NQR_line_MHz": 2.88}, "N9": {"Vzz_1e21_V_per_m2": -1.05, "asymmetry": 0.96, "Vzz_axis": "at 89° to its shortest bond (to O)", "isotope": "14N", "quadrupole_coupling_size_MHz": 0.52, "highest_NQR_line_MHz": 0.515}}}, "ground_state": {"method": "r²SCAN+rVV10", "program": "dft", "energy_above_hull_meV_per_atom": 342, "magnetic_order": "none"}, "notes_on_the_results": {"notes": ["By Löwdin's projections, N3's p orbital along the axis of Vzz holds 1.52 electrons, and the two across it 1.10 each on average; N6's p orbital along the axis of Vzz holds 0.98 electrons, and the two across it 1.46 each on average; N7's p orbital along the axis of Vzz holds 1.54 electrons, and the two across it 1.10 each on average. These counts move charge from anions to cations, so they compare only between sites with like neighbours, and to about 0.03 electron. In our tests such counts followed large changes of a gradient, but not always those of about 10%.", "Where the asymmetry is near 1, Vzz's sign and axis say little.", "The remaining notes are on the crystal's structure and ground state.", "Its volume ends 7% smaller than in the measured structure from which it began. The calculation leaves out thermal and zero-point expansion."]}, "run_times": {"this_property": ["r²SCAN+rVV10 single point with electric field gradients (64 atoms, 72 k-points): 26 s on 16 vCPUs (AMD EPYC).", "r²SCAN+rVV10 single point (64 atoms, 72 k-points): 83 s on 16 vCPUs (Intel Xeon).", "Together these used 29 vCPU-minutes."]}}